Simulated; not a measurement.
{"formula": "Rb3Li2UCl9", "space_group": "P-3m1", "property": "refractive index and optical absorption", "method": {"name": "r²SCAN+U by independent particles, moved to HSE06's gap, without excitons, local fields, phonons or spin–orbit coupling", "program": "dft", "known_error": "We have no test on magnets, and in our tests on 54 other crystals with direct gaps over 1.2 eV, it missed the refractive index measured below the gap by 3% on average."}, "notes": ["In a magnet one shift for all transitions is crude, and those within an ion's own shell, which colour many such crystals, are missing. With uranium, spin–orbit coupling could lower the edge by anything from almost nothing to about 1.2 eV, and no value from this spectrum is corrected for that. If p, d or f levels of uranium form a band edge, spin–orbit coupling mixes them, which can brighten a weak or forbidden transition, though not one that parity forbids. r²SCAN+U misplaces the f levels of uranium, so the transitions from or to them are unreliable.", "Spin–orbit coupling, which is left out, splits a partly filled f shell, and may change the gap and this spectrum markedly.", "The onsets share the error of HSE06's gap. We have no test on such magnets, and in our tests on four magnetic dioxides of actinides HSE06 missed the measured gap by 0.3 eV on average.", "The remaining notes are on the crystal's structure and ground state.", "The ground state's moments on uranium are the spins alone, without the orbital moments that spin–orbit coupling brings. The real moments on uranium, and their order, may be quite different, or they may vanish.", "In our tests on UO₂, CeO₂ and CeF₃, the gap in r²SCAN+U was about 1 to 3 eV too narrow (against the measured gaps in Chen and Kaltsoyannis, J. Phys. Chem. C 126, 11426, 2022; Lukens et al., Chemical Science, 2023; and Itoh et al., Journal of Luminescence, 2009).", "With spin–orbit coupling a gap in r²SCAN+U is usually too narrow, so it needn't be nearer the real one than the gap without.", "r²SCAN+U can choose the wrong magnetic order, or give one to a crystal that really has none."], "caution": "The crystal's structure or ground state is in some doubt; see the notes after the results.", "values": {"refractive_index_at_long_wavelengths": 1.66, "electronic_permittivity": 2.76, "refractive_index_at_589_nm": 1.68, "refractive_index_at_589_nm_by_polarisation": {"across c": 1.68, "along c": 1.69}, "birefringence_at_long_wavelengths": 0.007, "birefringence_at_589_nm": 0.008, "abbe_number": 39, "onset_of_direct_absorption_at_1_per_μm_eV": 4.47, "onset_above_band_gap_eV": 1.27, "onset_of_direct_absorption_at_10_per_μm_eV": 5.62, "direct_absorption_at_589_nm_per_μm": 0, "efficiency_of_an_ideal_solar_cell_0.5_μm_thick_by_direct_absorption_percent": 0.3}, "structure": {"cell": {"a": 7.286, "c": 9.269}, "sites": [["Rb", "1a", 0, 0, 0], ["Rb", "2d", "1/3", "2/3", 0.2819], ["Li", "2d", "1/3", "2/3", 0.8881], ["U", "1b", 0, 0, 0.5], ["Cl", "3e", 0.5, 0, 0], ["Cl", "6i", 0.1679, 0.8321, 0.6668]], "relaxed_in": "r²SCAN+U (U = 1 eV on uranium)", "starting_structure": "a calculated one from the Alexandria database"}, "ground_state": {"method": "r²SCAN+U", "program": "dft", "energy_above_hull_meV_per_atom": 19, "magnetic_order": "ferromagnetic", "kind_of_order_is_decided_in_this_method": false}, "notes_on_the_results": {"notes": ["Every transition is moved up by 1.39 eV, which makes the least direct gap 3.30 eV, as in HSE06. The band gap in HSE06 is 3.19 eV, and without phonons nothing is absorbed between the two.", "The transition across r²SCAN+U's least direct gap, at M, is forbidden or nearly so: its Kane energy 2|p|²/m is under 0.01 eV. No transition at that point up to 3.0 eV higher has a mean Kane energy of 1 eV.", "Direct absorption that is under 1 per μm, but can still matter in a thick piece, begins at the least direct gap of 3.30 eV.", "The polarisations' onsets lie close together: their spread, from where one reaches 1 per μm to where all do, is 0.02 eV.", "Up to 10 eV, the mean ε₂, smoothed by 0.1 eV, has peaks of 1.4 at 5.8 eV, 1.1 at 7.0 eV and 2.6 at 8.2 eV.", "Sunlight (AM1.5G) offers 1.1 mA/cm² above the band gap of 3.19 eV, of which a film 500 nm thick on a mirror, with no reflection at its front, absorbs 0.1 by direct transitions. With only the radiative loss of a perfect absorber with that gap, a film's efficiency would be 0.3%.", "The remaining notes are on the crystal's structure and ground state.", "The magnetic order is undecided, since the lowest states are too close to rank with confidence. The spins lie 7.3 Å or more apart and hardly couple, so they would be paramagnetic at all but the lowest temperatures.", "The gap depends on the order: in r²SCAN+U and on the same k-points, another state, with opposed spins and no net moment, has a gap that is 0.07 eV wider."]}, "run_times": {"this_property": ["HSE06 single point with band energies, 2 runs (15 atoms, 18 k-points, bands at 2 k-points, spin-polarised): 2.1 to 2.2 min each on 16 vCPUs.", "PBEsol+U single point, 2 runs (15 atoms, 9 k-points, spin-polarised): 9 to 10 s each on 4 vCPUs (Intel Xeon).", "PBEsol+U search for the lowest filling of the orbitals (15 atoms, 9 k-points, spin-polarised, light settings): 30 s on 4 vCPUs (Intel Xeon).", "r²SCAN+U single point with independent-particle optics, 2 runs (15 atoms, 144 k-points, spin-polarised): 33 s (1 k-point for the optics, 40 empty bands) and 7.5 min (88 empty bands, k·p interpolation between the k-points) on 16 vCPUs (Intel Xeon).", "Together these used 3.4 vCPU-hours."]}}